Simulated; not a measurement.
{"step": "SiICH3* → CH3* + SiI*", "face": "C49-TiSi₂(021)", "about": "Part of a network of reactions for the thermal atomic layer deposition of TiSi2 on itself. The slab was cut from the crystal at rev-vdW-DF2's lattice (a = 3.537, b = 13.585, c = 3.572 Å), and is 8.6 Å thick, with its lowest 56% of atoms held and Si outermost. In rev-vdW-DF2 it had the lowest surface energy, by only 0.1%, of 34 endings of 9 low-index faces that aren't polar, each in its smallest cell, at chemical potentials midway between those of the film's equilibria with its two neighbouring solids. In rev-vdW-DF2's tests of this slab with Cl, CO and an adatom, a finer k-mesh than the energies' moved an energy of adsorption by up to 0.010 eV (0.7%), a wider cell (where the site was the same) by 0.01 eV (0.8%), and more held layers by 0.04 eV (3.3%), where the percentages are of those energies' mean size. By rev-vdW-DF2's static energies this ending would take up more Si even at the film's Si-poor limit, so a lone fragment here binds to a face that would probably be partly covered. The solid TiSi2 of a cycle's reactions is the usual form, against which this one's static energy is -0.015 eV an atom in rev-vdW-DF2. The film is taken to be this form of the crystal, though it may grow in another, or be amorphous.", "method": "Plane-wave PAW DFT in our DFT code. rev-vdW-DF2 made the structures and vibrations, from starts that learned potentials proposed, and r²SCAN+rVV10, optB88-vdW and RPBE are single points on those structures. optB88-vdW is close kin to rev-vdW-DF2, so their agreement shows little, and RPBE has no dispersion, so it binds large fragments too weakly. A star marks what is adsorbed. Each fragment is alone in its cell on a clean face, where a film that grows is crowded and rough. Energies are electronic, with no zero-point energy unless they say so. The slab is Ti30Si60, with its lowest 50 atoms held, in a cell of 1.36 nm² by 25 Å, with a dipole correction. Its k-mesh is 2×2 shifted for structures and 3×3 for energies, which are extrapolated from a Gaussian smearing of 0.2 eV. Each energy had a search for lower electronic states. rev-vdW-DF2's also tested for a magnet, and the other methods have spin only where it found one. Wavenumbers are with the slab held still, so by the reduced mass the stretch of a bond to one of its atoms is too low, by up to about half where that atom is much the lighter. Reactants and products are each at their lowest found, and apart, from runs that aren't among those timed here. Atoms count as bonded within 1.22 times the sum of their covalent radii plus 0.1 Å, and hollows of different stacking aren't told apart.", "search": "The learned potential PET-MAD began 18 scans and 40 guesses with the bonds half made, and refined the lowest, which it also tried at 24 other places. Another learned potential climbed from 32 copies of the lowest tops. DFT tried 2 of the lowest paths, and a lower one may exist. Moves between sites and conformers are taken to be faster than the step. One calculator jumped between all these structures, which is the likely cause of any warning on its trajectory's energy.", "known_errors": ["Against 15 barriers of small molecules on Ru, Rh, Ir and NiAl, derived from measurements (three are those of functionals that match molecular beams, one of them RPBE), the mean absolute error was 0.41 eV (46% of the mean size) in rev-vdW-DF2, 0.50 (55%) in r²SCAN+rVV10, 0.35 (39%) in optB88-vdW and 0.16 (18%) in RPBE. On average rev-vdW-DF2 put the 7 from the gas 0.56 eV (77%) too low, the 5 splittings on the surface 0.29 eV (31%) too low and the 3 recombinations 0.28 eV (22%) too high. In rev-vdW-DF2, 29 differences between them of over 0.2 eV (0.87 on average) were 58% off, and 86% had the right sign. So rev-vdW-DF2 missed our pass mark (0.2 eV and 25%, with differences under 50% off and 85% right in sign). RPBE met it. Trends between faces are barely tested. No measured case had a halogen, a precursor or a large ligand, or was on Mo or a silicide.", "A random 162 steps were searched again on PET-MAD alone, about three times as hard and from another seed. In rev-vdW-DF2 its top was over 0.1 eV lower (about 14% of a typical barrier) in 24, and that much higher in 11. Only 10 of the lower ones were converged saddles that lead to the products, and those were at most 0.5 eV lower.", "As a test of the program alone, VASP made r²SCAN+rVV10 single points on the same structures for 1099 steps of smaller fragments without spin. Its barriers differed from our DFT code's by a mean 0.004 eV (0.6% of their mean size), and by at most 0.03."], "outcome": "The top is a saddle that was converged on DFT's forces, with a negative curvature along its mode. DFT relaxations from its two sides gave the structures before and after it. Those could stop at 0.05 eV/Å, so either may be a shelf and no true minimum.", "top_above_the_reactants_eV": {"r²SCAN+rVV10": 1.31, "optB88-vdW": 1.35, "RPBE": 1.34}, "reaction_energy_eV": {"rev-vdW-DF2": -0.46, "r²SCAN+rVV10": -0.5, "optB88-vdW": -0.35, "RPBE": -0.36, "range": "0.15 eV, 36% of their mean size (0.15 eV without RPBE)", "signs": "agree"}, "rates": {"about": "By transition-state theory, at kT/h over the highest in free energy of the top and the two sides, with no tunnelling, diffusion or count of equivalent paths. Where two fragments meet, a constant is per site, and is to be multiplied by both coverages. The adsorbate's atoms vibrate harmonically on a rigid slab, with imaginary modes and those under 50 cm⁻¹ raised to that, which understates the entropy of what is loosely bound.", "°C": [200, 300, 400], "forward": {"rev-vdW-DF2_zero_point_change_to_the_top_eV": -0.06, "rev-vdW-DF2_prefactor_over_the_top_at_300_°C_per_s": "3.9e+12", "log10_rate_constant_per_s": {"rev-vdW-DF2": [-0.1, 2.2, 3.8], "r²SCAN+rVV10": [-0.8, 1.6, 3.3], "optB88-vdW": [-1.2, 1.3, 3.0], "RPBE": [-1.1, 1.3, 3.0], "range": [1.1, 0.9, 0.8], "range_without_RPBE": [1.1, 0.9, 0.8]}}, "backward": {"rev-vdW-DF2_zero_point_change_to_the_top_eV": -0.04, "rev-vdW-DF2_prefactor_over_the_top_at_300_°C_per_s": "7.9e+12", "log10_rate_constant_per_s": {"rev-vdW-DF2": [-4.9, -1.8, 0.4], "r²SCAN+rVV10": [-6.1, -2.7, -0.4], "optB88-vdW": [-4.9, -1.7, 0.5], "RPBE": [-4.9, -1.7, 0.5], "range": [1.2, 1.0, 0.9], "range_without_RPBE": [1.2, 1.0, 0.9]}}}, "in_rev-vdW-DF2": {"apart": {"SiICH3*": "Si to 2 Si", "CH3*": "C to 1 Si; H to 1 Ti", "SiI*": "Si to 4 Si and 2 Ti"}, "along_the_path": {"before": {"eV_against_the_top_on_the_structures_mesh": -0.98, "parting_C1–Si5_Å": 1.9, "bonded": "Si to 2 Si and 1 Ti; I to 1 Si"}, "top": {"eV_against_the_top_on_the_structures_mesh": 0.0, "parting_C1–Si5_Å": 2.14, "bonded": "C to 1 Si; Si to 2 Si and 1 Ti"}, "after": {"eV_against_the_top_on_the_structures_mesh": -1.53, "parting_C1–Si5_Å": 4.0, "bonded": "C to 1 Si; Si to 2 Si and 2 Ti"}}, "at_the_top": {"bonds_to_the_slab_Å": {"C1–Si(s)": [2.26], "Si5–Si(s)": [2.39, 2.54], "Si5–Ti(s)": [2.48]}, "own_bonds_Å": {"C1–H2": 1.1, "C1–H3": 1.1, "C1–H4": 1.11, "C1–Si5": 2.14, "Si5–I6": 2.51}, "bader_charge_e": -0.37, "bader_charges_e": {"C1": -0.72, "H2": 0.07, "H3": 0.06, "H4": 0.05, "Si5": 0.59, "I6": -0.42}, "work_function_eV": {"clean": 4.95, "with_it": 4.67}, "d_band_centre_of_the_bonded_atoms_when_clean_eV": 1.01, "largest_move_of_a_slab_atom_Å": 0.28, "wavenumbers_cm-1": "249i 26 40 89 109 154 192 232 347 395 566 671 1186 1344 1359 2837 2935 3022", "structure_Å": "C1 0.00 0.00 1.70; H2 -0.09 1.01 2.14; H3 -0.13 -0.79 2.45; H4 1.07 -0.06 1.41; Si5 -2.01 -0.01 0.97; I6 -3.13 -0.26 3.20; Si(s) 0.00 -0.59 -0.48; Ti(s) -2.49 -0.73 -1.35; Si(s) -2.62 1.95 -0.24"}}, "run_times": ["a search for a fragment's poses with the learned potential PET-MAD (96 atoms): 500 s on 16 vCPUs (AMD EPYC).", "a search for a step's saddles with the learned potential PET-MAD (96 atoms): 1,739 s on 16 vCPUs (AMD EPYC).", "rev-vdW-DF2 search for a saddle and its ends in our DFT code, with the learned potential PET-MAD choosing the steps (96 atoms): 2,957 s on 16 vCPUs (AMD EPYC).", "rev-vdW-DF2 relaxation of a slab in our DFT code (90 atoms): 52 s on 16 vCPUs (Intel Xeon).", "rev-vdW-DF2 single point on a slab in our DFT code, with a search for lower electronic states, 3 runs (90 to 96 atoms): 31 to 695 s each on 16 vCPUs (AMD EPYC, Intel Xeon).", "r²SCAN+rVV10 single point on a slab in our DFT code, with a search for lower electronic states, 2 runs (90 to 96 atoms): 119 to 193 s each on 16 vCPUs (AMD EPYC).", "optB88-vdW single point on a slab in our DFT code, with a search for lower electronic states, 2 runs (90 to 96 atoms): 33 to 68 s each on 16 vCPUs (AMD EPYC).", "RPBE single point on a slab in our DFT code, with a search for lower electronic states, 2 runs (90 to 96 atoms): 44 to 54 s each on 16 vCPUs (AMD EPYC, Intel Xeon).", "searches for saddles and their ends with a learned potential, and not DFT (96 atoms): 23 s on one shared H100.", "rev-vdW-DF2 force constants of an adsorbate by finite differences in our DFT code (96 atoms): 590 s on 16 vCPUs (AMD EPYC)."]}